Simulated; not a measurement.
{"formula": "InP", "space_group": "F-43m", "property": "point defect", "of": {"defect": "P on In's site"}, "method": {"name": "HSE06 supercell at one k-point, with the atoms relaxed from where r²SCAN+rVV10 left them after a search in PBEsol, and corrected for its size, with r²SCAN+rVV10's changes of energy in a larger supercell of 128 atoms", "program": "VASP 6.6.1, with our DFT code for the band gap and the permittivities, our DFT code for the step to the valence-band top, and pydefect 0.10.1 for the correction", "known_error": "This sort of defect wasn't checked systematically, but donors' levels deeper than 0.1 eV were 0.3 eV from measured ones on average, and anion vacancies' 0.5 eV; those tests had no larger supercell and no relaxation in the hybrid. Any check of this hybrid's levels against measurement, here or in the notes, used r²SCAN's step from the supercell's highest filled level to the valence-band top. None was repeated with the hybrid's own step, which is used here. That step is calculated in our DFT code, and is taken to be the same in VASP."}, "notes": ["Charges from +2 to −4 were calculated, in a supercell of 54 atoms whose images lie 12.5 Å apart. There, at one mean-value k-point, away from Γ, VASP relaxed 27 defect structures with PBEsol, and then, with r²SCAN+rVV10, the best at each charge that the defect held. A relaxation stops, often at its first step in the second functional, once it is predicted to gain under 4 meV more in the first or 8 meV in the second, and that gain is counted. One that runs out of steps may have up to 50 meV left. The size correction (after Kumagai and Oba) uses a static permittivity of 12.5.", "Only the nearest neighbours are listed, so longer bonds may be left out."], "caution": "Some of these results are doubtful; see the notes after them.", "values": {"host_band_gap_eV": 1.42, "stable_charges": [2, 1, 0], "transition_levels": [{"charges": "+2/+1", "above_valence_band_eV": 0.89, "below_conduction_band_eV": 0.52}, {"charges": "+1/0", "above_valence_band_eV": 1.09, "below_conduction_band_eV": 0.32}], "capture_of_a_carrier": {"charge_before": 1, "captures": "hole", "zero_phonon_line_eV": 0.89, "relaxation_energy_eV": 0.31, "mean_phonon_energy_meV": 31, "huang_rhys_factor": 10.0, "classical_barrier_to_nonradiative_capture_eV": 0.28, "emission_peak_if_radiative_eV": 0.58, "emission_width_at_300_K_eV": 0.32}}, "structure": {"cell": {"a": 5.886}, "sites": [["In", "4a", 0, 0, 0], ["P", "4c", 0.25, 0.25, 0.25]], "relaxed_in": "r²SCAN+rVV10", "starting_structure": "a measured one from the Crystallography Open Database"}, "ground_state": {"method": "r²SCAN+rVV10", "program": "our DFT code", "energy_above_hull_meV_per_atom": 0, "magnetic_order": "none"}, "notes_on_the_results": {"notes": ["VASP then relaxed the perfect cell and seven of the defect's structures in HSE06, on the same lattice but without dispersion forces. The perfect cell's atoms hardly moved. The valence-band top is the perfect cell's highest level, moved by HSE06's own step from its k-point to the true top, and the gap of 1.4 eV is HSE06's by our DFT code. The step from the perfect cell's highest filled level to the valence-band top is 0.14 eV, by two HSE06 runs in our DFT code on r²SCAN+rVV10's structures: the perfect supercell at its one k-point, and the crystal's own cell on a k-mesh. Having only one k-point shifts that level, usually downwards through the exact exchange, and counting the step from it cancels that error.", "With r²SCAN+rVV10, VASP also relaxed the states that are stable or nearly so in a larger supercell, of 128 atoms whose images lie 16.6 Å apart, and corrected them likewise. That changed their energies by −0.15 eV at +2, +0.03 eV at +1 and +0.16 eV at 0. HSE06 wasn't run in that cell, and its energies at those charges are given the same changes. A still larger cell might move a level by up to as much again, either way.", "As the Fermi level rises through the gap, the defect's charge goes from +2 to +1, then 0. (+2/+1) lies 0.89 eV above the valence-band top and 0.52 eV below the conduction-band bottom. (+1/0) lies 1.09 eV above the valence-band top and 0.32 eV below the conduction-band bottom. No negative state was found to be stable in the gap (though the crossing (0/−1) lies only 0.46 eV inside the conduction band).", "Counting from the valence-band top, the study from r²SCAN+rVV10's energies, in the same gap, has (+2/+1) at 0.78 eV; (+1/0) at 1.04 eV.", "At a charge of +2, it has 4 P at 2.27 Å, where In had 4 P at 2.55 Å. At a charge of +1, with one unpaired electron and 60% of the atoms' spin on three P, it has 4 P at 2.29 to 2.39 Å, where In had 4 P at 2.55 Å. At a charge of 0, it has 4 P at 2.32 to 2.49 Å, where In had 4 P at 2.55 Å.", "The defect's own relaxation in HSE06 gained 0.00 eV at +2, 0.00 eV at +1, 0.00 eV at 0, 0.01 eV at −1, 0.01 eV at −2, 0.02 eV at −3 and 0.02 eV at −4.", "At a charge of +1 the defect can capture a hole from the valence-band top, which frees 0.89 eV. The atoms then move, by 2.5 amu^½ Å in mass-weighted distance, and give 0.31 eV to phonons, so the emission peaks at 0.58 eV. Of that relaxation, 0.05 eV is the correction for the cell's size, mostly for the ions' polarisation beyond it. The motion and its forces are only those within the cell. By the forces that set off that motion, the phonons' mean energy is 31 meV, and so the Huang–Rhys factor is 10.0. That makes the band 0.23 eV wide at half its height in the cold, and 0.32 eV at 300 K. The two states' parabolas cross 0.28 eV up, which is the classical barrier to capture without light. Any error in HSE06's gap passes into these energies. Stiff modes rule the phonons' mean energy, so the Huang–Rhys factor is a lower bound. In our one test, HSE06 put the emission of C in GaN 0.6 eV too low.", "The charge +1 is stable by only 0.10 eV, which is within this method's error, so it may not be stable at all.", "The remaining notes are on the crystal's structure and ground state.", "At its size, the gap in r²SCAN+rVV10 is typically 20 to 40% too narrow, by our tests, and can be under half the real one."]}, "run_times": {"this_property": ["Our DFT code, r²SCAN single point, 2 runs (2 atoms): 2 s (6×6×6 k-mesh) and 3 s (9×9×9 k-mesh) on 4 vCPUs (Intel Xeon).", "Our DFT code, r²SCAN single point with band energies, 3 runs (2 atoms): from 4 s (7×7×7 k-mesh, bands at 4 k-points) to 7 s (6×6×6 k-mesh, bands at 45 k-points) on 4 vCPUs, summing to 17 s.", "Our DFT code, HSE06 single point with band energies (2 atoms, 7×7×7 k-mesh, bands at 2 k-points): 11 s on 16 vCPUs (AMD EPYC).", "Our DFT code, r²SCAN DFPT Γ-point phonons, permittivity and Born charges with their ground state (2 atoms, 432 k-points, 2,000-point k-mesh for the density and further k-points of its own for the field's response): 14 s on 4 vCPUs (AMD EPYC).", "pydefect, finite-size charge corrections, 38 runs: 2 to 3 s each on 4 vCPUs, summing to 82 s.", "Our DFT code, HSE06 single point of the perfect supercell for the step to the valence-band top (54 atoms, 1 k-point): 25 s on 16 vCPUs (Intel Xeon).", "Our DFT code, HSE06 single point with band edges for the step to the valence-band top (2 atoms, 576 k-points): 11 s on 16 vCPUs (Intel Xeon).", "Its runs, timed or not, include those on the perfect crystal, and the semilocal search for the defect's structures."]}}